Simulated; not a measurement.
{"fragment": "N2H4", "formula": "H4N2", "covered_by": "Cl*, 4 in the cell, or 4.0 a nm²", "face": "Rh(111)", "about": "Part of a network of reactions for the thermal atomic layer deposition of Rh on itself. The slab was cut from the crystal at rev-vdW-DF2's lattice (a = 3.811 Å), and is 6.6 Å thick, with its lowest 50% of atoms held. In rev-vdW-DF2's tests of this slab with Cl, CO and an adatom, a finer k-mesh than the energies' moved an energy of adsorption by up to 0.01 eV (0.6%), a wider cell (where the site was the same) by 0.04 eV (2.1%), and more held layers by 0.06 eV (3.0%), where the percentages are of those energies' mean size. The clean slab has no moment in rev-vdW-DF2, but r²SCAN+rVV10 has a magnetic state that is 3 meV an atom lower, which isn't used.", "method": "Plane-wave PAW DFT in our DFT code. rev-vdW-DF2 made the structures and vibrations, from starts that learned potentials proposed, and r²SCAN+rVV10, optB88-vdW and RPBE are single points on those structures. optB88-vdW is close kin to rev-vdW-DF2, so their agreement shows little. RPBE has no dispersion, so it binds large fragments too weakly, to the slab and to each other. A star marks what is adsorbed. Energies are electronic, with no zero-point energy unless they say so. PET-MAD ran with D3 dispersion. The slab is Rh64, with its lowest 32 atoms held, in a cell of 1.01 nm² by 22.5 Å, with a dipole correction. Its k-mesh is 2×2 shifted for structures and 3×3 shifted for energies, which are extrapolated from a Gaussian smearing of 0.2 eV. Each energy had a search for lower electronic states. rev-vdW-DF2's also tested for a magnet, and the other methods have spin only where it found one. In a bond or a structure the slab's atoms are marked (s) and the layer's (l), and z is from the slab's highest atom under the layer alone. Atoms count as bonded within 1.22 times the sum of their covalent radii plus 0.1 Å, and hollows of different stacking aren't told apart. Wavenumbers are with the slab held still, so by the reduced mass the stretch of a bond to one of its atoms is too low, by up to about half where that atom is much the lighter. The layer is held still too, so the stretch of a heavy atom's bond to one of its light atoms can be several times too low. The layer's copies are spectators, and whatever the equation names is added to them. Every structure has that same count, which stay whole on the slab but are arranged anew, and its energy is taken against the layer alone, as its own search arranged it, which needn't be the lowest way. What is added can squeeze the spectators into the rest of a small cell, which can cost more than on a wide face at this coverage. Only a metal atom that is added, bare or in a complex, may bond to spectators, and not if one of its ligands is their like. Any other bond to one counts as another species, and so as another step. Whether such a layer would form, or last at a process's temperature, isn't tested here.", "the_layer_alone_in_rev-vdW-DF2": {"copies_by_their_bonds": {"Cl to 3 Rh": 4}}, "known_errors": ["Against 9 binding energies of H, O and small molecules on Ru, Rh and Ir, derived from measurements, the mean absolute error was 0.33 eV (29% of the mean size) in rev-vdW-DF2, 0.49 (43%) in r²SCAN+rVV10, 0.33 (29%) in optB88-vdW and 0.29 (25%) in RPBE. In rev-vdW-DF2, all of them were too strong. RPBE's error is mostly that of NH₃ and two alkanes, which it binds too weakly or not at all. In rev-vdW-DF2, 7 differences between them of over 0.2 eV (0.61 on average) were 25% off, and 100% had the right sign. So rev-vdW-DF2 missed our pass mark (0.2 eV and 25%, with differences under 50% off and 85% right in sign). Trends between faces are barely tested. No measured case had a halogen, a precursor or a large ligand, or was on Mo or a compound.", "That check is of clean faces. Among spectators only two values were checked, water's binding among O on Ru and CO's barrier to burning among O on Rh (with 0.44 of a layer, against the measured 0.5), and the mean absolute error was 0.18 eV (20% of the mean size) in rev-vdW-DF2, 0.33 (37%) in r²SCAN+rVV10, 0.18 (21%) in optB88-vdW and 0.27 (30%) in RPBE. These are too few for a pass.", "A lower arrangement may exist. A fragment that is no step's reactant has seldom had such a start.", "Of 161 random states and tops on covered faces, a search twice as long from another seed found one lower by over 0.1 eV for 29 (18%), by 1.12 eV at most, and only a higher one for 25. It found one for 1 of the 2 that had none.", "In 14 random cases with no spin in the narrower cells, VASP's r²SCAN+rVV10 gave the saddles' heights over their two ends within 0.008 eV of this program's on average (1.0% of their mean size), and 0.04 eV at worst."], "search": "The learned potential PET-MAD relaxed 72 starts, and then 32 changes to the lowest. Another learned potential relaxed the lowest again. DFT relaxed 5 of the proposed structures.", "reaction": "N2H4(g) → N2H4*", "its_energy_eV": {"covered": {"rev-vdW-DF2": -1.63, "r²SCAN+rVV10": -1.89, "optB88-vdW": -1.64, "RPBE": -0.59, "range": "1.30 eV, 90% of their mean size (0.26 eV without RPBE)", "signs": "agree"}, "clean": {"rev-vdW-DF2": -1.56, "r²SCAN+rVV10": -1.76, "optB88-vdW": -1.52, "RPBE": -0.6}}, "rise_from_the_clean_face_eV": {"rev-vdW-DF2": -0.07, "r²SCAN+rVV10": -0.13, "optB88-vdW": -0.12, "RPBE": 0.01, "range": "0.14 eV, of values near zero (0.06 eV without RPBE)", "signs": "too near zero to tell"}, "in_rev-vdW-DF2": {"bonded": "N to 1 Rh (×2)", "bonded_on_the_clean_face": "N to 1 Rh (×2)", "bonds_to_the_slab_Å": {"N1–Rh(s)": [2.14], "N4–Rh(s)": [2.13]}, "own_bonds_Å": {"N1–H2": 1.03, "N1–H3": 1.03, "N1–N4": 1.47, "N4–H5": 1.03, "N4–H6": 1.03}, "bader_charge_e": 0.31, "bader_charges_e": {"N1": -0.66, "H2": 0.41, "H3": 0.41, "N4": -0.66, "H5": 0.41, "H6": 0.4}, "work_function_eV": {"the_layer_alone": 5.21, "with_it": 4.23}, "wavenumbers_cm-1": "145 166 181 329 432 518 548 836 1059 1084 1113 1345 1516 1537 3257 3270 3368 3378", "to_the_nearest_spectators_Å": ["H5–Cl(l) 2.45", "H3–Cl(l) 2.49", "N1–Cl(l) 3.62"], "structure_Å": "N1 0.00 0.00 2.07; H2 -0.65 -0.67 2.50; H3 0.89 0.03 2.60; N4 -0.62 1.34 2.08; H5 -1.51 1.30 2.60; H6 0.03 2.01 2.50; Rh(s) 0.33 -0.49 0.02; Rh(s) -0.97 1.83 0.03; Cl(l) -3.64 0.25 1.98; Cl(l) 3.05 1.07 1.92; Cl(l) 0.35 -3.60 1.89"}, "run_times": ["a search for a fragment's layers with the learned potential PET-MAD (80 atoms): 1,320 s on 16 vCPUs (AMD EPYC).", "anneals by molecular dynamics, and relaxations with a learned potential, and not DFT (68 atoms): 90 s on one shared H100.", "relaxations with a learned potential, and not DFT, 2 runs (68 to 74 atoms): 1 to 2 s each on one shared H100.", "rev-vdW-DF2 relaxation of a slab in our DFT code, 9 runs (68 to 74 atoms): 31 to 231 s each on 16 vCPUs (AMD EPYC, Intel Xeon).", "rev-vdW-DF2 single point on a slab in our DFT code, with a search for lower electronic states, 3 runs (68 to 74 atoms): 21 to 616 s each on 16 vCPUs (AMD EPYC, Intel Xeon).", "a search for a fragment's poses with the learned potential PET-MAD (70 atoms): 148 s on 16 vCPUs (AMD EPYC).", "a search for a fragment's poses among spectators with the learned potential PET-MAD (74 atoms): 308 s on 16 vCPUs (Intel Xeon).", "r²SCAN+rVV10 single point on a slab in our DFT code, with a search for lower electronic states, 2 runs (68 to 74 atoms): 103 to 431 s each on 16 vCPUs (AMD EPYC).", "optB88-vdW single point on a slab in our DFT code, with a search for lower electronic states, 2 runs (68 to 74 atoms): 36 to 70 s each on 16 vCPUs (AMD EPYC, Intel Xeon).", "RPBE single point on a slab in our DFT code, with a search for lower electronic states, 2 runs (68 to 74 atoms): 30 to 61 s each on 16 vCPUs (AMD EPYC, Intel Xeon).", "rev-vdW-DF2 force constants of an adsorbate by finite differences in our DFT code (74 atoms): 551 s on 16 vCPUs (AMD EPYC)."]}